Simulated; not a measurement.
{"material": "Ni(001) on SrHfO₃(001) (orthorhombic perovskite structure)", "family": "metal films on oxides and halides", "design": {"metal": "Ni(001)", "substrate": "SrHfO3(001)"}, "interface": "Ni(001) on SrHfO₃(001) (orthorhombic perovskite structure)", "metal_structure": "fcc", "model": "A clean film on a clean face, at 0 K. It is strained to a common cell with at least six of its atoms to a layer, and never to a smaller one or a multiple of that, even where the two lattices match, so it usually meets the face at many different sites. The work of adhesion is the work to part them, or twice the metal's surface energy if that is less. The contact angle follows from it by the Young–Dupré equation.", "method": "r²SCAN+rVV10 with PAW at 450 eV, in the DFT code. The learned potential PET-MAD searched for the face's reconstruction and the film's placing, and DFT relaxed the lowest that it found, with the ceramic's lower half held and the film's outer layers rigid. There is no dipole correction. Each material's crystal and surface energy, and an insulator's band edges, were calculated once beforehand, and aren't among this design's timed runs.", "check_against_measurements": {"summary": "The work of adhesion was compared with published wetting, mostly read at second hand (Harding 1970, Ogino 1973, Li 1992, Gladkikh 2015, and others). Nearly all is of liquid drops, whose works were divided by 0.78, the median ratio of the liquids' measured tensions to the calculated surface energies. On 46 pairs, changes were 0.73 J/m² off, against 0.84 for predicting none, but changes of substrate alone were no better than predicting none, and Fe, Co and Ni on silica came out about 1 J/m² too low. So the least change is supported only for a change of metal. A single contact angle, fitted to all pairs, does better, at 0.60. Pairs that reacted in the laboratory were left out, though some are allowed here, such as Ti on MgO. The angle was not scored, and the height and the barrier are unchecked. Three pairs that were found later, on Y₂O₃ and BaTiO₃, were missed by 0.4 to 0.6 J/m², and leave those figures nearly as they are. Only 16 of the listed crystals were compared, so the rest are unchecked, as are films of Sb, Bi and compounds.", "properties": {"work of adhesion": {"bar": "missed, with an error in a change of 0.73 J/m² where at most 0.45 was allowed, and 73% of signs right where 80% were needed", "least_change_taken_as_resolved": "0.8 J/m²"}}, "failed": {"a work of adhesion's change between two substrates": "an error in a change of 0.68 J/m², against a bar of 0.45 and 0.60 for predicting no change"}}, "warnings": ["The pair was screened for reactions by a potential with no spin, which can miss this metal's."], "work_of_adhesion_J_per_m2": 1.79, "work_to_part_J_per_m2": 1.79, "work_to_part_before_sides_relax_J_per_m2": 2.43, "work_to_part_by_PET_MAD_J_per_m2": 1.34, "given_back_as_sides_relax_J_per_m2": {"film": 0.14, "ceramic": 0.5}, "contact_angle_degrees": 113, "metal_surface_energy_J_per_m2": 2.91, "ceramic_surface_energy_mean_of_both_faces_J_per_m2": 1.63, "first_layer_above_highest_ceramic_atom_angstrom": 1.47, "first_layer_to_nearest_ceramic_atom": {"Ni–O": {"least_angstrom": 1.86, "mean_angstrom": 2.42, "film_atoms": 15, "film_atoms_near_the_least": 9, "near_means_within_angstrom": 0.35}, "Ni–Sr": {"least_angstrom": 2.86, "mean_angstrom": 3.35, "film_atoms": 15, "film_atoms_near_the_least": 7, "near_means_within_angstrom": 0.35}, "Ni–Hf": {"least_angstrom": 2.72, "mean_angstrom": 3.29, "film_atoms": 15, "film_atoms_near_the_least": 7, "near_means_within_angstrom": 0.35}}, "in_the_top_angstrom_of_a_cell_of_the_bare_face": "4 O, 2 Sr and 2 Hf", "area_angstrom2": 94.1, "film_principal_strains": [0.0548, -0.01], "angle_as_laid_between_film_shortest_in_plane_bond_and_face_shortest_repeat_degrees": 25.1, "k_mesh": [5, 2, 1], "electron_barrier_with_HSE06_edges_eV": 1.93, "ceramic_HSE06_gap_on_its_mesh_eV": 5.88, "barrier_range_over_the_middle_atoms_eV": 0.45, "barrier_definition": "The bulk's HSE06 conduction edge, lined up on the electrostatic potential at the slab's middle atoms, less the slab's r²SCAN+rVV10 Fermi level. The range is the span of those atoms' line-ups. That span is between single sites of a thin, relaxed slab, and isn't the mean's error. In 173 test designs the innermost atoms alone moved the mean by at most about 0.25 eV.", "bulk_HSE06_and_r2SCAN_edges_seconds_on_16_CPUs": 79, "crystals": ["SrHfO₃ is indexed in Pnma, with a = 5.781 Å, b = 8.139 Å, c = 5.754 Å, as DFT relaxed it. It started from the Materials Project's entry mp-3378, which PET-MAD relaxed first."], "structure_relaxed_by_PET_MAD": {"cell_angstrom": [[5.781, 0.0, 0.0], [0.0, 16.279, 0.0], [0.0, 0.0, 28.223]], "elements": ["O", "O", "O", "O", "O", "O", "Sr", "Sr", "Hf", "Hf", "Hf", "Hf", "Sr", "Sr", "O", "O", "O", "O", "O", "O", "O", "O", "O", "O", "O", "O", "Sr", "Sr", "Hf", "Hf", "Hf", "Hf", "Sr", "Sr", "O", "O", "O", "O", "O", "O", "O", "O", "O", "O", "O", "O", "Sr", "Sr", "Hf", "Hf", "Hf", "Hf", "Sr", "Sr", "O", "O", "O", "O", "O", "O", "O", "O", "O", "O", "O", "O", "Sr", "Sr", "Hf", "Hf", "Hf", "Hf", "Sr", "Sr", "O", "O", "O", "O", "O", "O", "Ni", "Ni", "Ni", "Ni", "Ni", "Ni", "Ni", "Ni", "Ni", "Ni", "Ni", "Ni", "Ni", "Ni", "Ni", "Ni", "Ni", "Ni", "Ni", "Ni", "Ni", "Ni", "Ni", "Ni", "Ni", "Ni", "Ni", "Ni", "Ni", "Ni", "Ni", "Ni", "Ni", "Ni", "Ni", "Ni", "Ni", "Ni", "Ni", "Ni", "Ni", "Ni", "Ni", "Ni", "Ni", "Ni", "Ni", "Ni", "Ni", "Ni", "Ni", "Ni", "Ni", "Ni", "Ni", "Ni", "Ni", "Ni", "Ni", "Ni"], "positions_angstrom": [[3.882, 8.093, 5.5], [3.882, 16.233, 5.5], [3.882, 4.115, 5.5], [3.882, 12.255, 5.5], [0.201, 2.034, 6.038], [0.201, 10.174, 6.038], [2.731, 6.104, 6.349], [2.731, 14.244, 6.349], [5.54, 0.048, 6.476], [5.54, 8.187, 6.476], [5.539, 4.021, 6.476], [5.539, 12.161, 6.476], [2.749, 2.035, 6.189], [2.749, 10.174, 6.189], [0.145, 6.104, 6.472], [0.145, 14.243, 6.472], [1.655, 3.899, 7.608], [1.655, 12.039, 7.608], [1.655, 0.17, 7.608], [1.655, 8.309, 7.608], [4.643, 0.25, 8.194], [4.643, 8.389, 8.194], [4.643, 3.819, 8.194], [4.643, 11.958, 8.194], [3.046, 6.104, 8.876], [3.046, 14.244, 8.876], [0.161, 2.034, 9.342], [0.161, 10.174, 9.342], [2.835, 16.262, 9.261], [2.835, 8.123, 9.261], [2.835, 4.086, 9.261], [2.835, 12.225, 9.261], [5.63, 6.104, 9.324], [5.63, 14.243, 9.324], [2.79, 2.035, 9.632], [2.79, 10.174, 9.632], [1.257, 4.371, 10.546], [1.257, 12.51, 10.546], [1.257, 7.838, 10.546], [1.257, 15.977, 10.546], [4.126, 7.855, 10.96], [4.13, 16.023, 10.975], [4.124, 4.324, 10.972], [4.148, 12.484, 10.944], [5.704, 2.034, 11.86], [5.697, 10.164, 11.869], [2.738, 6.128, 12.148], [2.763, 14.196, 12.169], [5.77, 16.255, 12.179], [5.733, 8.123, 12.199], [5.754, 4.083, 12.176], [5.76, 12.22, 12.2], [3.017, 2.017, 12.141], [3.005, 10.172, 12.189], [0.133, 6.096, 12.538], [0.126, 14.249, 12.555], [1.666, 3.734, 13.436], [1.722, 11.961, 13.341], [1.679, 0.309, 13.467], [1.607, 8.399, 13.461], [4.57, 0.198, 13.859], [4.455, 8.316, 13.867], [4.554, 3.914, 13.869], [4.489, 11.976, 13.829], [2.898, 6.089, 14.67], [2.994, 14.267, 14.707], [5.833, 2.029, 14.967], [5.853, 10.184, 14.962], [2.894, 0.01, 15.087], [2.768, 8.098, 15.13], [2.839, 4.069, 15.051], [2.806, 12.224, 15.1], [5.631, 6.071, 15.02], [5.666, 14.315, 15.053], [3.159, 2.058, 15.466], [2.765, 10.149, 15.426], [1.095, 4.111, 16.165], [0.938, 12.328, 15.811], [0.911, 7.976, 16.156], [1.203, 16.268, 16.236], [3.494, 2.342, 17.405], [1.018, 1.255, 17.679], [4.511, 0.134, 17.649], [2.288, 4.588, 17.613], [5.699, 3.557, 17.572], [3.519, 7.792, 17.715], [1.237, 6.819, 17.652], [4.517, 5.656, 17.757], [2.602, 10.069, 17.397], [5.721, 8.875, 17.599], [3.485, 13.244, 17.688], [1.167, 12.231, 17.615], [4.678, 11.163, 17.685], [2.236, 15.379, 17.639], [5.684, 14.322, 17.896], [5.137, 1.879, 19.258], [2.866, 0.814, 19.286], [0.53, -0.296, 19.381], [3.969, 3.959, 19.26], [1.672, 2.915, 19.264], [5.212, 7.286, 19.343], [2.826, 6.181, 19.337], [0.545, 5.133, 19.304], [4.086, 9.481, 19.284], [1.77, 8.45, 19.288], [5.174, 12.676, 19.381], [2.848, 11.592, 19.292], [0.611, 10.536, 19.253], [3.934, 14.899, 19.346], [1.722, 13.774, 19.344], [3.439, 2.402, 20.989], [1.127, 1.316, 20.989], [4.595, 0.231, 20.989], [2.283, 4.572, 20.989], [5.751, 3.487, 20.989], [3.439, 7.828, 20.989], [1.127, 6.743, 20.989], [4.595, 5.657, 20.989], [2.283, 9.998, 20.989], [5.751, 8.913, 20.989], [3.439, 13.254, 20.989], [1.127, 12.169, 20.989], [4.595, 11.084, 20.989], [2.283, 15.424, 20.989], [5.751, 14.339, 20.989], [5.173, 1.859, 22.723], [2.861, 0.774, 22.723], [0.548, -0.312, 22.723], [4.017, 4.029, 22.723], [1.705, 2.944, 22.723], [5.173, 7.285, 22.723], [2.861, 6.2, 22.723], [0.548, 5.115, 22.723], [4.017, 9.456, 22.723], [1.705, 8.37, 22.723], [5.173, 12.711, 22.723], [2.861, 11.626, 22.723], [0.548, 10.541, 22.723], [4.017, 14.882, 22.723], [1.705, 13.797, 22.723]]}, "structure_relaxed_by_DFT": {"cell_angstrom": [[5.781, 0.0, 0.0], [0.0, 16.279, 0.0], [0.0, 0.0, 28.223]], "elements": ["O", "O", "O", "O", "O", "O", "Sr", "Sr", "Hf", "Hf", "Hf", "Hf", "Sr", "Sr", "O", "O", "O", "O", "O", "O", "O", "O", "O", "O", "O", "O", "Sr", "Sr", "Hf", "Hf", "Hf", "Hf", "Sr", "Sr", "O", "O", "O", "O", "O", "O", "O", "O", "O", "O", "O", "O", "Sr", "Sr", "Hf", "Hf", "Hf", "Hf", "Sr", "Sr", "O", "O", "O", "O", "O", "O", "O", "O", "O", "O", "O", "O", "Sr", "Sr", "Hf", "Hf", "Hf", "Hf", "Sr", "Sr", "O", "O", "O", "O", "O", "O", "Ni", "Ni", "Ni", "Ni", "Ni", "Ni", "Ni", "Ni", "Ni", "Ni", "Ni", "Ni", "Ni", "Ni", "Ni", "Ni", "Ni", "Ni", "Ni", "Ni", "Ni", "Ni", "Ni", "Ni", "Ni", "Ni", "Ni", "Ni", "Ni", "Ni", "Ni", "Ni", "Ni", "Ni", "Ni", "Ni", "Ni", "Ni", "Ni", "Ni", "Ni", "Ni", "Ni", "Ni", "Ni", "Ni", "Ni", "Ni", "Ni", "Ni", "Ni", "Ni", "Ni", "Ni", "Ni", "Ni", "Ni", "Ni", "Ni", "Ni"], "positions_angstrom": [[3.882, 8.093, 5.5], [3.882, 16.233, 5.5], [3.882, 4.115, 5.5], [3.882, 12.255, 5.5], [0.201, 2.034, 6.038], [0.201, 10.174, 6.038], [2.731, 6.104, 6.349], [2.731, 14.244, 6.349], [5.54, 0.048, 6.476], [5.54, 8.187, 6.476], [5.539, 4.021, 6.476], [5.539, 12.161, 6.476], [2.749, 2.035, 6.189], [2.749, 10.174, 6.189], [0.145, 6.104, 6.472], [0.145, 14.243, 6.472], [1.655, 3.899, 7.608], [1.655, 12.039, 7.608], [1.655, 0.17, 7.608], [1.655, 8.309, 7.608], [4.643, 0.25, 8.194], [4.643, 8.389, 8.194], [4.643, 3.819, 8.194], [4.643, 11.958, 8.194], [3.046, 6.104, 8.876], [3.046, 14.244, 8.876], [0.161, 2.034, 9.342], [0.161, 10.174, 9.342], [2.835, 16.262, 9.261], [2.835, 8.123, 9.261], [2.835, 4.086, 9.261], [2.835, 12.225, 9.261], [5.63, 6.104, 9.324], [5.63, 14.243, 9.324], [2.79, 2.035, 9.632], [2.79, 10.174, 9.632], [1.257, 4.371, 10.546], [1.257, 12.51, 10.546], [1.257, 7.838, 10.546], [1.257, 15.977, 10.546], [4.127, 7.852, 10.938], [4.125, 16.02, 10.957], [4.119, 4.335, 10.951], [4.148, 12.496, 10.921], [5.687, 2.036, 11.836], [5.692, 10.166, 11.85], [2.728, 6.138, 12.14], [2.752, 14.191, 12.156], [5.762, 16.259, 12.169], [5.726, 8.127, 12.198], [5.747, 4.088, 12.168], [5.752, 12.22, 12.194], [3.032, 2.026, 12.132], [3.008, 10.172, 12.197], [0.121, 6.098, 12.531], [0.114, 14.254, 12.543], [1.662, 3.725, 13.397], [1.715, 11.964, 13.316], [1.68, 0.327, 13.427], [1.615, 8.408, 13.426], [4.578, 0.211, 13.85], [4.453, 8.329, 13.849], [4.55, 3.906, 13.847], [4.483, 11.975, 13.807], [2.891, 6.093, 14.649], [2.983, 14.276, 14.678], [5.844, 2.042, 14.944], [5.853, 10.191, 14.945], [2.87, 0.024, 15.038], [2.738, 8.105, 15.112], [2.807, 4.073, 15.012], [2.783, 12.231, 15.083], [5.601, 6.072, 15.02], [5.652, 14.315, 15.036], [3.132, 2.065, 15.426], [2.736, 10.16, 15.387], [1.091, 4.121, 16.115], [0.932, 12.338, 15.788], [0.902, 7.975, 16.098], [1.195, 16.266, 16.184], [3.521, 2.354, 17.425], [1.02, 1.257, 17.686], [4.524, 0.138, 17.708], [2.296, 4.59, 17.635], [5.711, 3.528, 17.599], [3.515, 7.794, 17.748], [1.236, 6.804, 17.654], [4.519, 5.643, 17.776], [2.578, 10.037, 17.417], [5.713, 8.89, 17.601], [3.485, 13.23, 17.714], [1.171, 12.221, 17.628], [4.662, 11.125, 17.731], [2.258, 15.359, 17.634], [5.694, 14.31, 17.894], [5.141, 1.865, 19.3], [2.86, 0.798, 19.3], [0.534, -0.311, 19.384], [3.972, 3.97, 19.301], [1.69, 2.914, 19.292], [5.214, 7.278, 19.347], [2.825, 6.181, 19.366], [0.546, 5.134, 19.322], [4.073, 9.463, 19.318], [1.766, 8.433, 19.308], [5.182, 12.675, 19.393], [2.853, 11.592, 19.32], [0.604, 10.53, 19.286], [3.943, 14.879, 19.364], [1.718, 13.776, 19.37], [3.442, 2.394, 21.046], [1.13, 1.309, 21.046], [4.598, 0.224, 21.046], [2.286, 4.565, 21.046], [5.754, 3.48, 21.046], [3.442, 7.82, 21.046], [1.13, 6.735, 21.046], [4.598, 5.65, 21.046], [2.286, 9.991, 21.046], [5.754, 8.906, 21.046], [3.442, 13.247, 21.046], [1.13, 12.161, 21.046], [4.598, 11.076, 21.046], [2.286, 15.417, 21.046], [5.754, 14.332, 21.046], [5.176, 1.852, 22.779], [2.864, 0.766, 22.779], [0.551, -0.319, 22.779], [4.02, 4.022, 22.779], [1.708, 2.937, 22.779], [5.176, 7.278, 22.779], [2.864, 6.193, 22.779], [0.551, 5.107, 22.779], [4.02, 9.448, 22.779], [1.708, 8.363, 22.779], [5.176, 12.704, 22.779], [2.864, 11.619, 22.779], [0.551, 10.534, 22.779], [4.02, 14.874, 22.779], [1.708, 13.789, 22.779]]}, "notes_on_the_results": {"warnings": ["The ceramic's top, from which the height is taken, is at its highest O, and 0.21 Å above the bare face's. Of the atoms in its outer 1 Å, 3 of 8 O have risen by 0.13 to 0.21 Å, 1 of 4 Hf has risen by 0.12 Å, 3 of 8 O have sunk by 0.18 to 0.34 Å and 3 of 4 Sr have sunk by 0.10 to 0.35 Å. The rest have kept their heights within 0.1 Å."]}, "run_times": ["search of a film's placings with PET-MAD (140 atoms): 115 s on 16 vCPUs (AMD EPYC).", "r²SCAN+rVV10 relaxation of a slab (140 atoms): 1,001 s on 60 vCPUs (AMD EPYC).", "r²SCAN+rVV10 relaxation of a slab, 4 runs (60 to 80 atoms): 187 to 3,762 s each on 16 vCPUs (AMD EPYC, Intel Xeon).", "r²SCAN+rVV10 levels of a slab (140 atoms): 316 s on 60 vCPUs (Intel Xeon)."]}